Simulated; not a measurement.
{"formula": "IrO(PO4)", "space_group": "C2/c", "property": "relaxed structure and formation energy", "method": {"name": "r²SCAN", "program": "Our DFT code, and our DFT code for spin–orbit coupling, in r²SCAN's locally collinear form", "known_error": "On oxides and halides in our tests, it missed measured formation enthalpies by 0.07 eV per atom and volumes by 1% on average. Its competing phases and elements may have used any of our builds. Put on one zero, their energies agreed within 0.13 meV per atom in nine of ten, but about one magnetic run in fifty ended in another state."}, "notes": ["A learned potential took the relaxation's first steps, and DFT finished it. No distortion of lower symmetry was looked for, except any that an order of spins or orbitals brings, so the crystal may be unstable against one.", "The values with spin–orbit coupling rest on a further run, with no atom moved and the spins started along c. All the others leave it out. In our tests on six compounds, our DFT code and VASP differed by 0.01 eV per atom on average in the coupling's effect on the formation energy.", "The hull is built from a list of measured and predicted phases of these elements, in the same method. Most of those were relaxed by a learned potential and then loosely by DFT, which in a few left the potential's cell as it was.", "In our tests the cohesive energies of 22 transition metals missed by 0.4 eV per atom on average, and a compound carries its elements' errors in proportion.", "The states at the Fermi level are averaged over about 0.1 eV.", "A label such as O1 counts that element's sites, in the structure's order.", "The formation energy is relative to fcc Ir, black P (measured enthalpies usually start from red P or else from white P, which lies higher) and O₂ molecules.", "Our list of phases has no other structure of this formula, so none was compared.", "Without a U, r²SCAN can turn an insulating oxide or halide with moments into a metal.", "The magnetic orders were compared without spin–orbit coupling, which is strong on Ir, and can change which is lowest.", "r²SCAN can give a metal moments that are too large, or that the real one lacks, and can choose the wrong order."], "caution": "Some of these results are doubtful; see the notes after them.", "structure": {"cell": {"a": 6.583, "b": 8.065, "c": 7.004, "beta": 115.72}, "sites": [["Ir", "4a", 0, 0, 0], ["P", "4e", 0, 0.3251, 0.25], ["O", "4e", 0, 0.9208, 0.25], ["O", "8f", 0.1084, 0.2187, 0.1364], ["O", "8f", 0.1818, 0.437, 0.4115]], "relaxed_in": "r²SCAN", "before_relaxation": {"source": "a calculated one from the Alexandria database", "space_group": "C2/c", "cell": {"a": 6.672, "b": 8.178, "c": 7.084, "beta": 115.85}, "sites": [["Ir", "4a", 0, 0, 0], ["P", "4e", 0, 0.3243, 0.25], ["O", "4e", 0, 0.9209, 0.25], ["O", "8f", 0.1073, 0.2188, 0.1358], ["O", "8f", 0.1817, 0.4364, 0.4093]]}}, "values": {"formation_energy_eV_per_atom": -1.5, "energy_above_hull_meV_per_atom": 7, "cohesive_energy_eV_per_atom": 5.03, "band_gap_eV": 0.0, "states_at_fermi_level_per_eV_per_atom": 0.24, "unenhanced_sommerfeld_coefficient_mJ_per_K2_per_mol_of_atoms": 0.57, "density_g_per_cm3": 6.01, "volume_Å3_per_atom": 11.96, "magnetic_order": "ferromagnetic", "kind_of_order_is_decided_in_this_method": true, "net_moment_μB_per_formula_unit": 1.13, "formation_energy_with_spin_orbit_eV_per_atom": -1.52, "band_gap_with_spin_orbit_eV": 0.0, "states_at_fermi_level_with_spin_orbit_per_eV_per_atom": 0.23, "dimensions_of_bonding": 3, "is_polar": false, "nearest_neighbours_Å": {"P–O": 1.53, "Ir–O": 1.86}, "neighbours": {"Ir": "6 O (2 at 1.86, 2 at 1.98 and 2 at 1.99 Å) [IrO₆ octahedron]", "P": "4 O (2 at 1.53 and 2 at 1.54 Å)", "O1": "2 Ir at 1.86 Å (140° apart)", "O2": "1 P at 1.54 Å and 1 Ir at 1.99 Å (P–O–Ir 126°)", "O3": "1 P at 1.53 Å and 1 Ir at 1.98 Å (P–O–Ir 140°)"}, "shortest_distances_of_other_pairs_Å": {"Ir–Ir": 3.5}, "lowest_mixture_of_other_formulas": [{"formula": "IrP2O7", "space_group": "P-1", "share_of_atoms": 0.714, "formation_energy_eV_per_atom": -1.822, "structure_is_by_analogy": true}, {"formula": "IrO2", "space_group": "P4_2/mnm", "share_of_atoms": 0.214, "formation_energy_eV_per_atom": -0.949, "structure_is_from": "the Materials Project"}, {"formula": "O2", "space_group": "C2/m", "share_of_atoms": 0.071, "formation_energy_eV_per_atom": -0.028, "structure_is_from": "the Materials Project"}], "energy_above_that_mixture_meV_per_atom": 7}, "notes_on_the_results": {"notes": ["Through its 6 O, Ir shares corners with 2 Ir (Ir–O–Ir 140°) and 4 P. Through its 4 O, P shares corners with 4 Ir.", "The relaxed crystal is itself among the listed phases, one from Alexandria.", "It has no gap, as the valence and conduction bands overlap, by at least 0.66 eV.", "With spin–orbit coupling it has no gap, as the valence and conduction bands, of both spins together, overlap by at least 0.54 eV. Without it there is none, as they overlap by at least 0.57 eV. The two overlaps come from different k-points, so a change in them needn't all be the coupling's.", "By the formula's charges, its Ir has four 5d electrons, and in an octahedron spin–orbit coupling usually leaves such an ion with no moment (J = 0). So the real crystal may well have no moments on Ir, and no order of them. In our tests K₂OsBr₆ and Ba₂YIrO₆ kept their moments even with the coupling, though both are really non-magnetic (Warzanowski et al., doi:10.1103/PhysRevB.108.125120, 2023; and Hammerath et al., arXiv:1707.06027, 2017).", "With the coupling, single spins ended up to 53° from their starting order and axis, so its changes include that.", "With spin–orbit coupling, Ir's spin density can point many ways within each atom, and r²SCAN has no unique form for that. The run with it takes the locally collinear form, which follows the spin's direction at each point. The gap and Ir's spin can depend strongly on that choice, and on the code. The projected form, which is our DFT code's default and takes only the spin along one axis, tends to give narrower gaps, and the multicollinear form wider ones. None is known to be the most accurate. We haven't tested this form's energies or densities of states against another code."]}, "run_times": {"relaxation_and_ground_state": ["The learned potential PET-MAD, first guess at the structure, which DFT may not use (14 atoms): 13 s on 4 vCPUs (AMD EPYC).", "Our DFT code, r²SCAN single point, 4 runs (14 atoms): from 8 s (120 k-points, light settings) to 12 s (120 k-points, spin-polarised, light settings) on 4 vCPUs (AMD EPYC), summing to 44 s.", "Our DFT code, r²SCAN single point, 16 runs (spin-polarised): from 6 s (14 atoms, 120 k-points, light settings) to 64 s (14 atoms, 588 k-points) on 16 vCPUs (AMD EPYC), summing to 4.8 min.", "Our DFT code, r²SCAN relaxation, 6 runs (spin-polarised): from 23 s (14 atoms, 245 k-points, 7 steps) to 4.4 min (28 atoms, 140 k-points, 9 steps) on 16 vCPUs (AMD EPYC), summing to 12 min.", "Our DFT code, r²SCAN single point with band energies, 3 runs (14 atoms, 588 k-points, spin-polarised): from 17 s (bands at 60 k-points) to 43 s (bands at 375 k-points) on 16 vCPUs (AMD EPYC), summing to 78 s.", "Our DFT code, r²SCAN single point with band energies (14 atoms, 128 k-points, bands at 20 k-points, with the density of states on a finer mesh, spin-polarised): 4.4 min on 4 vCPUs (Intel Xeon).", "Our DFT code, r²SCAN+SOC single point with band energies (14 atoms, 128 k-points, bands at 20 k-points, with a search for the band edges over many further k-points, with the density of states on a finer mesh): 21 min on 4 vCPUs (Intel Xeon).", "Together these used 6.5 vCPU-hours."]}}